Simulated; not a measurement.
{"formula": "HfTiO4", "space_group": "I4_1md", "property": "dielectric response", "method": {"name": "r²SCAN perturbation theory, at 0 K", "program": "dft", "known_error": "In our tests against measurements, in r²SCAN, electronic permittivities over 5, in transition metals' compounds, were typically 16% too high (12 crystals)."}, "notes": ["The indices and the reflectance, at normal incidence, hold well below the gap and above the vibrations, and the polarisability is by Clausius and Mossotti's relation. A single permittivity is a mean over directions, and the single index and the reflectance follow from the mean electronic permittivity. The principal indices are listed lowest first, and the birefringence is their spread.", "Tensors have x along a and y in the plane of a and b, and a Born tensor is that of the atom at its site's listed position, with a row for each direction of the field. An element's sites are numbered in the structure's order.", "The listed frequencies are harmonic, at Γ and transverse, with each degenerate set given once. Stability away from Γ wasn't calculated.", "The values leave out spin–orbit coupling.", "The remaining notes are on the crystal's structure and ground state.", "The gap in r²SCAN is typically 20 to 30% too narrow, by our tests."], "caution": "Some of these results are doubtful; see the notes after them.", "values": {"static_permittivity": null, "electronic_permittivity": 5.57, "ionic_permittivity": null, "refractive_index": 2.36, "principal_refractive_indices": [2.306, 2.306, 2.463], "birefringence": 0.157, "reflectance_below_the_gap": 0.164, "electronic_polarisability_Å3_per_formula_unit": 9.93, "static_permittivity_tensor": null, "electronic_permittivity_tensor": [[5.32, 0, 0], [0, 5.32, 0], [0, 0, 6.07]], "born_charges_e": [{"site": "Hf", "mean": 5.86, "tensor": [[6.41, 0, 0], [0, 4.28, 0], [0, 0, 6.88]]}, {"site": "Ti", "mean": 6.23, "tensor": [[6.49, 0, 0], [0, 5.57, 0], [0, 0, 6.63]]}, {"site": "O1", "mean": -2.95, "tensor": [[-1.31, 0, 0], [0, -4.21, 0.5], [0, 0.34, -3.32]]}, {"site": "O2", "mean": -3.1, "tensor": [[-1.38, 0, 0], [0, -4.48, -0.5], [0, -0.34, -3.44]]}], "infrared_active_frequencies_cm-1": [55, 94, 190, 209, 229, 325, 390, 431, 463, 471, 483, 521, 619, 729], "permittivity_that_each_adds": null, "other_optical_frequencies_cm-1": [97, 135, 259, 264, 396, 400, 416, 498, 687, 813], "highest_polar_longitudinal_frequency_cm-1": 759}, "measured": ["Measured on HfTiO4 (orthorhombic, Pbcn): refractive index 2.08 (film, at 550 nm, as deposited, XPS Hf:Ti 0.48:0.52).", "Measured on HfTiO4 (orthorhombic, Pbcn): refractive index 2.2 (film, at 550 nm, annealed, XPS Hf:Ti 0.38:0.62)."], "structure": {"cell": {"a": 6.678, "c": 6.177}, "sites": [["Hf", "4a", 0, 0, 0], ["Ti", "4a", 0, 0, 0.4995], ["O", "8b", 0, 0.1923, 0.2641], ["O", "8b", 0, 0.1966, 0.7374]], "relaxed_in": "r²SCAN", "starting_structure": "a calculated one from the Alexandria database"}, "ground_state": {"method": "r²SCAN", "program": "dft", "energy_above_hull_meV_per_atom": 50, "magnetic_order": "none"}, "notes_on_the_results": {"notes": ["The static permittivity is too unsure to count as a result. It rests on a polar vibration so soft, at 55 cm⁻¹, that a small error in the forces would change it by more than a fifth. As calculated, the static permittivity would be 446 in the plane of a and b and 64.1 along c, with a mean of 319. The polar vibrations' mean frequency, weighted by what each adds and taken over inverse squares, is only roughly 60 cm⁻¹.", "The lowest optical vibration's kinetic energy is 56% Ti, 23% Hf and 20% O, and the highest one's 100% O.", "The remaining notes are on the crystal's structure and ground state.", "Another structure of this formula, one from the Materials Project in space group P1, lies 21 meV per atom below the crystal."]}, "run_times": {"this_property": ["r²SCAN DFPT Γ-point phonons, permittivity and Born charges with their ground state (12 atoms, 5×5×5 k-mesh, further k-points of its own for the field's response): 26 s on 16 vCPUs (AMD EPYC).", "r²SCAN DFPT Γ-point phonons with their ground state (12 atoms, 8×8×8 k-mesh): 61 s on 16 vCPUs (AMD EPYC).", "Together these used 23 vCPU-minutes."]}}